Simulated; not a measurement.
{"material": "PtSn on 3C-SiC(001)", "family": "contacts to silicon carbide", "design": {"semiconductor": "3C-SiC", "face": "(001)", "contact": "PtSn"}, "name": "PtSn on 3C-SiC(001)", "semiconductor": "3C-SiC", "semiconductor_face": "(001)", "contact": "PtSn", "contact_structure": "relaxed from COD 1539840", "contact_space_group": "P6_3/mmc", "spin": "none, so any magnetic order is left out", "terminating_element": null, "segregated_element": null, "method": "Periodic cells of alternating semiconductor and contact, each with two interfaces and its own orientation of the contact, which takes the strain. The learned potential PET-MAD chose each cell's endings and arrangement. Our DFT code then relaxed all but the semiconductor's middle in r²SCAN (PAW, 480 eV). A barrier joins r²SCAN's Fermi level to the bulk's HSE06 band edges through the electrostatic potential in that middle, with spin–orbit coupling in the valence edge. It and the interface energy are means of the cell's two interfaces. The interface energy is against the bulk semiconductor and the strained contact, whose strain energy is the learned potential's, at the chemical potentials given, which are in the middle of any range that is left free, and against the pure element for any added atoms. That with no reservoir has each cell at the potentials that favour it least, of those that the two crystals allow. A relaxation has settled once its forces are under 0.12 eV/Å and the next step promises under 0.03 eV, or once they are under 0.35 eV/Å and two steps have gained under 0.03 eV.", "check_against_measurements": {"summary": "This method failed its comparison with measurements on such contacts. Against 8 published barriers of cleanly laid or reacted contacts on bare 6H-SiC, it was 0.39 eV off (root mean square), and 0.18 eV too high on average. Seven more, on oxygen-covered 3C-SiC, were 0.71 eV too low. Over all 15, the difference between two contacts was 0.51 eV off, which is worse than the 0.41 eV of predicting none, and had the right sign in only 12 of 23 pairs that differ by 0.2 eV or more. Most compounds, and interface energies, are unchecked. The calculated gaps are 0.11 to 0.14 eV under the measured ones in Hara's thesis (Kyoto University). So these values are this method's, and aren't known to be a real contact's.", "properties": {}}, "notes": ["every interface is clean and at 0 K; the search lets the outer 3 to 4 Å of each crystal mix, which for a reactive metal can take up most or all of the contact, as that may be only 11 Å thick", "the search is short and can miss the lowest arrangement, and the barriers have no image lowering or band bending", "the k-mesh is shifted to leave out the zone's centre, so states at a band's very edge aren't sampled; a negative barrier means that the Fermi level lies in the band, and its size is rough", "VASP supplied the band edges' small steps from the k-mesh to the true extrema, and the spin–orbit shift"], "caution": "Some of these results are doubtful; see the notes after them.", "electron_barrier_eV": 0.63, "hole_barrier_eV": 1.59, "hse06_band_gap_eV": 2.22, "interface_energy_J_per_m2": 1.23, "interface_energy_with_no_reservoir_J_per_m2": 1.9, "values_are": "means over the cells", "cells_without_a_result": 0, "barrier_standard_error_eV": 0.18, "barrier_standard_error_is": "from the difference between a cell's two interfaces", "chemical_potentials_against_the_elements_eV": {"Si": -0.36, "C": -0.36, "Pt": -0.67, "Sn": -0.67}, "cells": [{"contact_face": "(10-10)", "contact_strains_percent": [3.0, -5.2], "area_angstrom2": 66.3, "formula": "C63Pt32Si70Sn24", "electron_barrier_eV": 0.64, "hole_barrier_eV": 1.58, "interface_energy_J_per_m2": 1.04, "k_mesh": [4, 4, 1], "largest_force_eV_per_angstrom": 0.068, "relaxation_settled": true, "thickest_mixed_layer_angstrom": 0.0, "contact_atoms": 56, "contact_atoms_over_3.6_angstrom_from_the_semiconductors": 39, "structure_from_the_learned_potential": {"lattice_angstrom": [[3.079, 6.157, 0.0], [-9.236, 3.079, 0.0], [1.567, 1.703, 38.249]], "species": ["Sn", "Sn", "Sn", "Sn", "Sn", "Sn", "Pt", "Pt", "Pt", "Pt", "Pt", "Pt", "Pt", "Si", "Si", "Si", "Si", "Si", "Si", "Si", "C", "C", "C", "C", "C", "C", "C", "Si", "Si", "Si", "Si", "Si", "Si", "Si", "C", "C", "C", "C", "C", "C", "C", "Si", "Si", "Si", "Si", "Si", "Si", "Si", "C", "C", "C", "C", "C", "C", "C", "Si", "Si", "Si", "Si", "Si", "Si", "Si", "C", "C", "C", "C", "C", "C", "C", "Si", "Si", "Si", "Si", "Si", "Si", "Si", "C", "C", "C", "C", "C", "C", "C", "Si", "Si", "Si", "Si", "Si", "Si", "Si", "C", "C", "C", "C", "C", "C", "C", "Si", "Si", "Si", "Si", "Si", "Si", "Si", "C", "C", "C", "C", "C", "C", "C", "Si", "Si", "Si", "Si", "Si", "Si", "Si", "C", "C", "C", "C", "C", "C", "C", "Si", "Si", "Si", "Si", "Si", "Si", "Si", "C", "C", "C", "C", "C", "C", "C", "Si", "Si", "Si", "Si", "Si", "Si", "Si", "Pt", "Pt", "Pt", "Pt", "Pt", "Pt", "Pt", "Sn", "Sn", "Sn", "Sn", "Sn", "Sn", "Pt", "Pt", "Pt", "Pt", "Pt", "Pt", "Sn", "Sn", "Sn", "Sn", "Sn", "Sn", "Pt", "Pt", "Pt", "Pt", "Pt", "Pt", "Sn", "Sn", "Sn", "Sn", "Sn", "Sn", "Pt", "Pt", "Pt", "Pt", "Pt", "Pt"], "cartesian_positions_angstrom": [[0.732, 3.655, -14.643], [-3.266, 3.107, -14.68], [-4.118, 8.471, -14.692], [-1.285, 0.488, -13.794], [-1.605, 6.069, -13.775], [-5.375, 5.944, -13.341], [-3.147, 4.467, -12.183], [0.129, 4.753, -12.151], [-3.178, 1.638, -12.174], [-3.197, 7.458, -12.145], [-6.03, 8.213, -12.031], [0.032, 1.991, -12.021], [-6.205, 3.957, -11.957], [-1.526, 4.618, -10.438], [-1.587, 1.585, -10.401], [-1.588, 7.681, -10.372], [1.607, 4.661, -10.376], [-4.609, 4.562, -10.358], [-7.696, 4.621, -10.347], [-4.61, 7.702, -10.286], [-1.549, 6.142, -9.288], [-1.542, 3.104, -9.281], [1.539, 6.198, -9.276], [-7.662, 6.182, -9.277], [-4.634, 6.125, -9.268], [-4.626, 3.051, -9.238], [-7.699, 3.093, -9.215], [-0.006, 6.165, -8.191], [0.003, 3.097, -8.193], [-3.076, 6.14, -8.179], [-3.072, 3.077, -8.175], [-0.015, 0.022, -8.156], [-6.153, 6.156, -8.156], [-6.153, 3.078, -8.141], [0.002, 4.627, -7.097], [-3.079, 1.538, -7.09], [-3.082, 7.683, -7.084], [-0.0, 1.561, -7.086], [-3.08, 4.613, -7.084], [-6.161, 7.704, -7.083], [-6.156, 4.622, -7.069], [-1.537, 4.618, -5.994], [-1.538, 7.692, -5.991], [-1.542, 1.545, -5.992], [1.536, 4.622, -5.991], [-4.619, 7.696, -5.987], [-7.699, 4.625, -5.985], [-4.614, 4.618, -5.982], [-1.54, 3.082, -4.903], [-1.538, 6.155, -4.903], [-7.698, 6.163, -4.9], [1.54, 6.161, -4.904], [-4.618, 3.076, -4.902], [-4.618, 6.158, -4.899], [-7.698, 3.081, -4.903], [0.0, 0.0, -3.81], [0.0, 3.079, -3.81], [-6.157, 3.079, -3.81], [-6.157, 6.157, -3.81], [0.0, 6.157, -3.81], [-3.079, 3.079, -3.81], [-3.079, 6.157, -3.81], [0.0, 1.539, -2.721], [0.0, 4.618, -2.721], [-6.157, 4.618, -2.721], [-6.157, 7.696, -2.721], [-3.079, 1.539, -2.721], [-3.079, 4.618, -2.721], [-3.079, 7.696, -2.721], [-4.618, 7.696, -1.633], [-7.696, 4.618, -1.633], [-4.618, 1.539, -1.633], [-4.618, 4.618, -1.633], [1.539, 4.618, -1.633], [-1.539, 1.539, -1.633], [-1.539, 4.618, -1.633], [-7.696, 3.079, -0.544], [-7.696, 6.157, -0.544], [-4.618, 3.079, -0.544], [-4.618, 6.157, -0.544], [1.539, 6.157, -0.544], [-1.539, 3.079, -0.544], [-1.539, 6.157, -0.544], [-3.079, 6.157, 0.544], [-6.157, 3.079, 0.544], [0.0, 6.157, 0.544], [-3.079, 3.079, 0.544], [-6.157, 6.157, 0.544], [0.0, 0.0, 0.544], [0.0, 3.079, 0.544], [-3.079, 7.696, 1.633], [-6.157, 4.618, 1.633], [-3.079, 1.539, 1.633], [-3.079, 4.618, 1.633], [-6.157, 7.696, 1.633], [0.0, 1.539, 1.633], [0.0, 4.618, 1.633], [-1.539, 4.618, 2.721], [-4.618, 1.539, 2.721], [1.539, 4.618, 2.721], [-1.539, 1.539, 2.721], [-4.618, 4.618, 2.721], [-4.618, 7.696, 2.721], [-7.696, 4.618, 2.721], [-1.539, 6.157, 3.81], [-4.618, 3.079, 3.81], [1.539, 6.157, 3.81], [-1.539, 3.079, 3.81], [-4.618, 6.157, 3.81], [-7.696, 3.079, 3.81], [1.539, 3.079, 3.81], [-0.001, 3.072, 4.896], [-0.004, 6.157, 4.896], [-6.154, 6.151, 4.9], [0.001, -0.009, 4.894], [-3.08, 3.082, 4.898], [-3.077, 6.163, 4.903], [-6.153, 3.078, 4.9], [0.0, 1.524, 5.985], [-0.004, 4.615, 5.984], [-3.087, 1.542, 5.988], [-3.082, 4.624, 5.994], [-6.146, 4.611, 5.998], [-6.152, 7.689, 5.993], [-3.075, 7.706, 6.006], [-1.546, 1.516, 7.06], [-7.693, 4.589, 7.07], [1.535, 4.6, 7.062], [-1.541, 4.619, 7.072], [-4.608, 4.631, 7.099], [-4.616, 7.701, 7.092], [-4.612, 1.569, 7.099], [-1.546, 3.054, 8.134], [-7.694, 6.129, 8.132], [-1.537, 6.17, 8.161], [1.534, 6.131, 8.157], [-4.614, 6.169, 8.198], [-7.702, 3.069, 8.199], [-4.61, 3.12, 8.223], [0.002, 2.951, 9.197], [-6.176, 6.16, 9.259], [0.001, 6.109, 9.254], [-3.072, 6.281, 9.288], [-3.035, 3.1, 9.303], [3.057, 6.103, 9.291], [-6.174, 3.136, 9.33], [-2.549, 4.734, 10.887], [0.059, 4.472, 10.9], [-3.091, 1.488, 10.961], [-2.849, 7.766, 11.112], [-0.224, 1.515, 11.03], [-6.24, 7.618, 11.107], [-6.464, 4.744, 11.116], [-4.364, 3.816, 12.468], [-7.778, 3.01, 12.658], [1.227, 5.841, 12.828], [-0.986, 2.61, 13.501], [-6.273, 6.192, 13.608], [-2.22, 7.027, 13.7], [0.015, 6.447, 15.122], [-8.101, 4.43, 14.97], [-4.054, 5.395, 14.926], [0.815, 3.963, 14.989], [-4.45, 7.998, 15.062], [-3.392, 2.855, 14.783], [2.466, 5.785, 16.204], [-5.73, 3.595, 16.138], [-1.693, 4.628, 16.155], [-3.207, 1.656, 17.393], [0.918, 2.628, 17.386], [-4.226, 6.691, 17.397], [-1.928, 5.967, 18.606], [-0.885, 0.834, 18.606], [-6.013, 4.933, 18.578], [-1.4, 3.397, 18.572], [-6.536, 7.503, 18.589], [-5.518, 2.371, 18.578], [0.381, 5.171, 19.77], [-7.807, 3.098, 19.816], [-3.707, 4.188, 19.774], [-2.199, 7.349, 21.032], [-1.136, 2.068, 20.996], [-6.27, 6.287, 21.014], [-3.883, 5.527, 22.14], [0.163, 6.485, 22.117], [-7.933, 4.466, 22.126], [-3.463, 2.927, 22.162], [0.48, 3.879, 22.234], [-4.555, 8.042, 22.36]]}, "structure_relaxed_in_r2scan": {"lattice_angstrom": [[3.079, 6.157, 0.0], [-9.236, 3.079, 0.0], [1.577, 1.744, 38.129]], "species": ["Sn", "Sn", "Sn", "Sn", "Sn", "Sn", "Pt", "Pt", "Pt", "Pt", "Pt", "Pt", "Pt", "Si", "Si", "Si", "Si", "Si", "Si", "Si", "C", "C", "C", "C", "C", "C", "C", "Si", "Si", "Si", "Si", "Si", "Si", "Si", "C", "C", "C", "C", "C", "C", "C", "Si", "Si", "Si", "Si", "Si", "Si", "Si", "C", "C", "C", "C", "C", "C", "C", "Si", "Si", "Si", "Si", "Si", "Si", "Si", "C", "C", "C", "C", "C", "C", "C", "Si", "Si", "Si", "Si", "Si", "Si", "Si", "C", "C", "C", "C", "C", "C", "C", "Si", "Si", "Si", "Si", "Si", "Si", "Si", "C", "C", "C", "C", "C", "C", "C", "Si", "Si", "Si", "Si", "Si", "Si", "Si", "C", "C", "C", "C", "C", "C", "C", "Si", "Si", "Si", "Si", "Si", "Si", "Si", "C", "C", "C", "C", "C", "C", "C", "Si", "Si", "Si", "Si", "Si", "Si", "Si", "C", "C", "C", "C", "C", "C", "C", "Si", "Si", "Si", "Si", "Si", "Si", "Si", "Pt", "Pt", "Pt", "Pt", "Pt", "Pt", "Pt", "Sn", "Sn", "Sn", "Sn", "Sn", "Sn", "Pt", "Pt", "Pt", "Pt", "Pt", "Pt", "Sn", "Sn", "Sn", "Sn", "Sn", "Sn", "Pt", "Pt", "Pt", "Pt", "Pt", "Pt", "Sn", "Sn", "Sn", "Sn", "Sn", "Sn", "Pt", "Pt", "Pt", "Pt", "Pt", "Pt"], "cartesian_positions_angstrom": [[0.703, 3.551, -14.542], [-3.263, 3.104, -14.591], [-4.13, 8.486, -14.616], [-1.272, 0.492, -13.714], [-1.59, 6.089, -13.722], [-5.29, 5.853, -13.389], [-3.084, 4.459, -12.17], [0.192, 4.833, -12.174], [-3.193, 1.654, -12.17], [-3.253, 7.442, -12.15], [-6.068, 8.06, -12.056], [-0.003, 2.076, -12.032], [-6.172, 3.941, -11.957], [-1.497, 4.62, -10.413], [-1.592, 1.583, -10.386], [-1.593, 7.688, -10.362], [1.585, 4.643, -10.332], [-4.581, 4.562, -10.357], [-7.719, 4.61, -10.376], [-4.613, 7.699, -10.274], [-1.542, 6.146, -9.277], [-1.54, 3.1, -9.263], [1.542, 6.191, -9.265], [-7.667, 6.158, -9.275], [-4.63, 6.122, -9.266], [-4.627, 3.059, -9.23], [-7.709, 3.093, -9.222], [-0.004, 6.164, -8.183], [0.002, 3.084, -8.186], [-3.073, 6.141, -8.179], [-3.074, 3.078, -8.165], [-0.014, 0.017, -8.154], [-6.154, 6.146, -8.159], [-6.158, 3.084, -8.148], [0.005, 4.622, -7.091], [-3.077, 1.538, -7.08], [-3.083, 7.686, -7.084], [0.001, 1.553, -7.076], [-3.08, 4.616, -7.076], [-6.16, 7.697, -7.08], [-6.159, 4.619, -7.064], [-1.536, 4.618, -5.994], [-1.54, 7.694, -5.992], [-1.54, 1.543, -5.989], [1.537, 4.619, -5.99], [-4.619, 7.694, -5.989], [-7.699, 4.621, -5.982], [-4.616, 4.618, -5.983], [-1.539, 3.081, -4.9], [-1.538, 6.156, -4.902], [-7.698, 6.16, -4.898], [1.54, 6.159, -4.901], [-4.618, 3.077, -4.9], [-4.618, 6.157, -4.898], [-7.697, 3.078, -4.9], [0.0, 0.0, -3.81], [0.0, 3.079, -3.81], [-6.157, 3.079, -3.81], [-6.157, 6.157, -3.81], [0.0, 6.157, -3.81], [-3.079, 3.079, -3.81], [-3.079, 6.157, -3.81], [0.0, 1.539, -2.721], [0.0, 4.618, -2.721], [-6.157, 4.618, -2.721], [-6.157, 7.696, -2.721], [-3.079, 1.539, -2.721], [-3.079, 4.618, -2.721], [-3.079, 7.696, -2.721], [-4.618, 7.696, -1.633], [-7.696, 4.618, -1.633], [-4.618, 1.539, -1.633], [-4.618, 4.618, -1.633], [1.539, 4.618, -1.633], [-1.539, 1.539, -1.633], [-1.539, 4.618, -1.633], [-7.696, 3.079, -0.544], [-7.696, 6.157, -0.544], [-4.618, 3.079, -0.544], [-4.618, 6.157, -0.544], [1.539, 6.157, -0.544], [-1.539, 3.079, -0.544], [-1.539, 6.157, -0.544], [-3.079, 6.157, 0.544], [-6.157, 3.079, 0.544], [0.0, 6.157, 0.544], [-3.079, 3.079, 0.544], [-6.157, 6.157, 0.544], [0.0, 0.0, 0.544], [0.0, 3.079, 0.544], [-3.079, 7.696, 1.633], [-6.157, 4.618, 1.633], [-3.079, 1.539, 1.633], [-3.079, 4.618, 1.633], [-6.157, 7.696, 1.633], [0.0, 1.539, 1.633], [0.0, 4.618, 1.633], [-1.539, 4.618, 2.721], [-4.618, 1.539, 2.721], [1.539, 4.618, 2.721], [-1.539, 1.539, 2.721], [-4.618, 4.618, 2.721], [-4.618, 7.696, 2.721], [-7.696, 4.618, 2.721], [-1.539, 6.157, 3.81], [-4.618, 3.079, 3.81], [1.539, 6.157, 3.81], [-1.539, 3.079, 3.81], [-4.618, 6.157, 3.81], [-7.696, 3.079, 3.81], [1.539, 3.079, 3.81], [-0.005, 3.071, 4.899], [-0.008, 6.153, 4.901], [-6.155, 6.151, 4.902], [-0.002, -0.009, 4.897], [-3.081, 3.078, 4.901], [-3.076, 6.159, 4.907], [-6.152, 3.076, 4.902], [-0.008, 1.524, 5.984], [-0.016, 4.61, 5.986], [-3.091, 1.537, 5.991], [-3.082, 4.616, 5.994], [-6.146, 4.61, 5.993], [-6.159, 7.688, 5.992], [-3.073, 7.701, 6.006], [-1.556, 1.509, 7.073], [-7.697, 4.596, 7.061], [1.521, 4.596, 7.066], [-1.552, 4.606, 7.089], [-4.607, 4.624, 7.1], [-4.619, 7.702, 7.087], [-4.612, 1.555, 7.112], [-1.552, 3.04, 8.154], [-7.702, 6.126, 8.129], [-1.549, 6.153, 8.179], [1.516, 6.12, 8.16], [-4.616, 6.168, 8.189], [-7.706, 3.078, 8.176], [-4.607, 3.113, 8.228], [0.0, 2.918, 9.209], [-6.181, 6.184, 9.232], [-0.008, 6.056, 9.28], [-3.093, 6.281, 9.294], [-3.04, 3.065, 9.337], [3.052, 6.108, 9.257], [-6.184, 3.155, 9.297], [-2.525, 4.742, 10.891], [0.081, 4.388, 10.968], [-3.214, 1.425, 11.001], [-2.932, 7.808, 11.096], [-0.303, 1.455, 11.076], [-6.183, 7.636, 11.097], [-6.425, 4.769, 11.094], [-4.365, 3.823, 12.406], [-7.774, 3.09, 12.63], [1.214, 5.909, 12.778], [-0.911, 2.789, 13.376], [-6.236, 6.226, 13.504], [-2.148, 7.016, 13.613], [0.056, 6.511, 15.09], [-8.093, 4.495, 14.92], [-4.036, 5.453, 14.855], [0.908, 4.035, 14.927], [-4.341, 8.069, 15.022], [-3.296, 2.923, 14.688], [2.516, 5.846, 16.142], [-5.67, 3.664, 16.074], [-1.652, 4.68, 16.103], [-3.188, 1.708, 17.344], [0.932, 2.693, 17.326], [-4.202, 6.719, 17.336], [-1.91, 6.013, 18.603], [-0.842, 0.883, 18.543], [-5.989, 4.976, 18.494], [-1.398, 3.444, 18.533], [-6.526, 7.548, 18.527], [-5.505, 2.416, 18.521], [0.399, 5.208, 19.736], [-7.785, 3.146, 19.77], [-3.692, 4.249, 19.742], [-2.205, 7.384, 20.995], [-1.138, 2.084, 20.937], [-6.253, 6.302, 20.95], [-3.851, 5.564, 22.138], [0.201, 6.507, 22.087], [-7.884, 4.505, 22.081], [-3.491, 2.948, 22.088], [0.455, 3.889, 22.169], [-4.633, 8.057, 22.262]]}}, {"contact_face": "(10-11)", "contact_strains_percent": [5.2, -0.2], "area_angstrom2": 56.9, "formula": "C54Pt22Si60Sn20", "electron_barrier_eV": 0.55, "hole_barrier_eV": 1.67, "interface_energy_J_per_m2": 1.32, "rough_electron_barriers_at_the_semiconductors_upper_and_lower_faces_from_the_field_in_its_middle_eV": [0.02, 1.09], "k_mesh": [4, 4, 1], "largest_force_eV_per_angstrom": 0.07, "relaxation_settled": true, "thickest_mixed_layer_angstrom": 0.0, "contact_atoms": 42, "contact_atoms_over_3.6_angstrom_from_the_semiconductors": 29, "structure_from_the_learned_potential": {"lattice_angstrom": [[3.079, 6.157, 0.0], [-6.157, 6.157, 0.0], [-0.733, -0.762, 36.828]], "species": ["Pt", "Pt", "Sn", "Pt", "Pt", "Sn", "Sn", "Sn", "Pt", "Pt", "Pt", "Pt", "Si", "Si", "Si", "Si", "Si", "Si", "C", "C", "C", "C", "C", "C", "Si", "Si", "Si", "Si", "Si", "Si", "C", "C", "C", "C", "C", "C", "Si", "Si", "Si", "Si", "Si", "Si", "C", "C", "C", "C", "C", "C", "Si", "Si", "Si", "Si", "Si", "Si", "C", "C", "C", "C", "C", "C", "Si", "Si", "Si", "Si", "Si", "Si", "C", "C", "C", "C", "C", "C", "Si", "Si", "Si", "Si", "Si", "Si", "C", "C", "C", "C", "C", "C", "Si", "Si", "Si", "Si", "Si", "Si", "C", "C", "C", "C", "C", "C", "Si", "Si", "Si", "Si", "Si", "Si", "C", "C", "C", "C", "C", "C", "Si", "Si", "Si", "Si", "Si", "Si", "C", "C", "C", "C", "C", "C", "Si", "Si", "Si", "Si", "Si", "Si", "Pt", "Pt", "Sn", "Sn", "Sn", "Sn", "Pt", "Pt", "Sn", "Sn", "Pt", "Pt", "Sn", "Sn", "Pt", "Pt", "Sn", "Sn", "Pt", "Pt", "Sn", "Sn", "Pt", "Pt", "Sn", "Sn", "Pt", "Pt", "Sn", "Sn"], "cartesian_positions_angstrom": [[-0.26, 7.542, -15.25], [-3.279, 10.716, -15.176], [1.228, 2.731, -14.014], [-1.66, 3.037, -13.81], [-4.55, 6.156, -13.826], [-1.898, 5.795, -13.75], [-1.252, 9.497, -13.64], [1.368, 6.252, -13.571], [-2.969, 7.836, -12.149], [-0.065, 4.387, -12.105], [-3.027, 10.821, -12.019], [-0.084, 1.475, -11.979], [-1.322, 7.718, -10.402], [-1.773, 4.614, -10.389], [-4.398, 4.635, -10.368], [1.283, 7.706, -10.356], [1.496, 4.61, -10.35], [-4.575, 7.696, -10.351], [-1.54, 6.164, -9.286], [1.51, 6.151, -9.258], [-1.509, 9.249, -9.258], [-4.585, 6.17, -9.253], [-1.574, 3.085, -9.251], [-4.614, 9.234, -9.248], [-0.002, 0.004, -8.199], [-3.058, 9.246, -8.188], [-0.019, 3.074, -8.189], [-0.018, 6.14, -8.172], [-3.057, 6.181, -8.167], [-0.005, 9.244, -8.141], [-3.076, 10.784, -7.092], [-0.004, 1.537, -7.093], [-3.071, 7.714, -7.078], [-0.007, 4.607, -7.08], [-0.007, 7.687, -7.072], [-3.074, 4.636, -7.068], [-4.619, 7.702, -6.0], [1.54, 4.616, -5.999], [1.538, 7.69, -5.994], [-4.618, 4.629, -5.992], [-1.539, 7.7, -5.983], [-1.538, 4.617, -5.983], [-1.54, 3.074, -4.898], [-1.539, 6.159, -4.894], [-1.54, 9.243, -4.898], [-4.62, 6.165, -4.899], [1.539, 3.08, -4.902], [1.54, 6.153, -4.9], [3.079, 6.157, -3.81], [0.0, 3.079, -3.81], [0.0, 6.157, -3.81], [0.0, 9.236, -3.81], [-3.079, 6.157, -3.81], [-3.079, 9.236, -3.81], [0.0, 1.539, -2.721], [0.0, 4.618, -2.721], [0.0, 7.696, -2.721], [-3.079, 4.618, -2.721], [-3.079, 7.696, -2.721], [-3.079, 10.775, -2.721], [-1.539, 10.775, -1.633], [-4.618, 7.696, -1.633], [1.539, 4.618, -1.633], [1.539, 7.696, -1.633], [-1.539, 4.618, -1.633], [-1.539, 7.696, -1.633], [-4.618, 6.157, -0.544], [1.539, 3.079, -0.544], [1.539, 6.157, -0.544], [-1.539, 3.079, -0.544], [-1.539, 6.157, -0.544], [-1.539, 9.236, -0.544], [0.0, 9.236, 0.544], [-3.079, 6.157, 0.544], [-3.079, 9.236, 0.544], [3.079, 6.157, 0.544], [0.0, 3.079, 0.544], [0.0, 6.157, 0.544], [-3.079, 4.618, 1.633], [-3.079, 7.696, 1.633], [-3.079, 10.775, 1.633], [0.0, 1.539, 1.633], [0.0, 4.618, 1.633], [0.0, 7.696, 1.633], [1.539, 7.696, 2.721], [-1.539, 4.618, 2.721], [-1.539, 7.696, 2.721], [-1.539, 10.775, 2.721], [-4.618, 7.696, 2.721], [1.539, 4.618, 2.721], [-1.539, 3.079, 3.81], [-1.539, 6.157, 3.81], [-1.539, 9.236, 3.81], [-4.618, 6.157, 3.81], [1.539, 3.079, 3.81], [1.539, 6.157, 3.81], [3.08, 6.155, 4.896], [0.002, 3.076, 4.895], [-0.002, 6.156, 4.895], [0.002, 9.233, 4.896], [-3.076, 6.154, 4.895], [-3.081, 9.235, 4.895], [-0.003, 4.616, 5.991], [-3.081, 7.694, 5.99], [-0.01, 7.693, 5.995], [0.015, 1.537, 5.995], [-3.088, 10.772, 5.994], [-3.064, 4.615, 5.994], [1.545, 7.692, 7.055], [-4.612, 4.612, 7.056], [1.52, 4.618, 7.083], [-1.559, 7.697, 7.083], [-1.523, 4.612, 7.092], [-4.601, 7.69, 7.092], [-1.524, 3.055, 8.164], [1.529, 6.164, 8.163], [-4.602, 6.133, 8.164], [-1.549, 9.242, 8.164], [-1.544, 6.165, 8.196], [1.535, 3.086, 8.196], [-3.084, 12.225, 9.231], [-0.005, 9.146, 9.232], [-0.003, 2.879, 9.252], [-3.082, 5.958, 9.252], [0.012, 6.416, 9.253], [-3.066, 9.494, 9.253], [0.051, 1.37, 11.109], [-3.027, 4.449, 11.11], [-0.285, 4.584, 11.225], [-3.364, 7.662, 11.226], [0.485, 7.898, 11.688], [-2.593, 10.975, 11.686], [1.493, 3.281, 12.794], [-1.586, 6.361, 12.794], [-0.143, 1.441, 14.029], [-3.221, 4.52, 14.031], [0.094, 7.878, 14.371], [-2.985, 10.958, 14.368], [-2.698, 8.206, 14.494], [0.38, 5.128, 14.49], [-1.325, 3.357, 15.745], [-4.404, 6.433, 15.746], [-3.081, 10.855, 17.068], [0.003, 7.777, 17.071], [0.292, 4.994, 17.232], [-2.786, 8.064, 17.238], [0.598, 2.211, 17.383], [-2.478, 5.291, 17.41], [-1.144, 9.714, 18.677], [1.936, 6.635, 18.693], [0.199, 4.878, 19.956], [-2.892, 7.974, 19.967], [-2.598, 5.159, 20.167], [0.504, 2.128, 20.121], [-2.294, 2.411, 20.346], [-5.348, 5.498, 20.333]]}, "structure_relaxed_in_r2scan": {"lattice_angstrom": [[3.079, 6.157, 0.0], [-6.157, 6.157, 0.0], [-0.738, -0.726, 36.806]], "species": ["Pt", "Pt", "Sn", "Pt", "Pt", "Sn", "Sn", "Sn", "Pt", "Pt", "Pt", "Pt", "Si", "Si", "Si", "Si", "Si", "Si", "C", "C", "C", "C", "C", "C", "Si", "Si", "Si", "Si", "Si", "Si", "C", "C", "C", "C", "C", "C", "Si", "Si", "Si", "Si", "Si", "Si", "C", "C", "C", "C", "C", "C", "Si", "Si", "Si", "Si", "Si", "Si", "C", "C", "C", "C", "C", "C", "Si", "Si", "Si", "Si", "Si", "Si", "C", "C", "C", "C", "C", "C", "Si", "Si", "Si", "Si", "Si", "Si", "C", "C", "C", "C", "C", "C", "Si", "Si", "Si", "Si", "Si", "Si", "C", "C", "C", "C", "C", "C", "Si", "Si", "Si", "Si", "Si", "Si", "C", "C", "C", "C", "C", "C", "Si", "Si", "Si", "Si", "Si", "Si", "C", "C", "C", "C", "C", "C", "Si", "Si", "Si", "Si", "Si", "Si", "Pt", "Pt", "Sn", "Sn", "Sn", "Sn", "Pt", "Pt", "Sn", "Sn", "Pt", "Pt", "Sn", "Sn", "Pt", "Pt", "Sn", "Sn", "Pt", "Pt", "Sn", "Sn", "Pt", "Pt", "Sn", "Sn", "Pt", "Pt", "Sn", "Sn"], "cartesian_positions_angstrom": [[-0.31, 7.504, -15.21], [-3.304, 10.691, -15.122], [1.174, 2.734, -13.99], [-1.676, 3.026, -13.827], [-4.538, 6.166, -13.825], [-1.902, 5.772, -13.697], [-1.271, 9.492, -13.622], [1.369, 6.258, -13.547], [-2.968, 7.844, -12.148], [-0.08, 4.4, -12.097], [-3.004, 10.828, -12.017], [-0.093, 1.457, -11.964], [-1.319, 7.714, -10.374], [-1.772, 4.621, -10.35], [-4.381, 4.628, -10.344], [1.275, 7.708, -10.33], [1.513, 4.612, -10.343], [-4.574, 7.69, -10.341], [-1.54, 6.167, -9.264], [1.512, 6.144, -9.255], [-1.508, 9.246, -9.245], [-4.58, 6.174, -9.251], [-1.573, 3.084, -9.238], [-4.611, 9.232, -9.259], [-0.0, 0.005, -8.198], [-3.056, 9.245, -8.184], [-0.015, 3.072, -8.187], [-0.016, 6.135, -8.162], [-3.058, 6.185, -8.156], [-0.004, 9.242, -8.129], [-3.074, 10.784, -7.09], [-0.002, 1.537, -7.089], [-3.072, 7.716, -7.069], [-0.005, 4.604, -7.073], [-0.004, 7.685, -7.063], [-3.074, 4.636, -7.059], [-4.618, 7.702, -5.996], [1.541, 4.616, -5.998], [1.541, 7.69, -5.992], [-4.618, 4.628, -5.99], [-1.539, 7.7, -5.982], [-1.538, 4.617, -5.982], [-1.539, 3.075, -4.894], [-1.538, 6.158, -4.89], [-1.539, 9.241, -4.893], [-4.62, 6.164, -4.895], [1.54, 3.08, -4.897], [1.541, 6.154, -4.897], [3.079, 6.157, -3.81], [0.0, 3.079, -3.81], [0.0, 6.157, -3.81], [0.0, 9.236, -3.81], [-3.079, 6.157, -3.81], [-3.079, 9.236, -3.81], [0.0, 1.539, -2.721], [0.0, 4.618, -2.721], [0.0, 7.696, -2.721], [-3.079, 4.618, -2.721], [-3.079, 7.696, -2.721], [-3.079, 10.775, -2.721], [-1.539, 10.775, -1.633], [-4.618, 7.696, -1.633], [1.539, 4.618, -1.633], [1.539, 7.696, -1.633], [-1.539, 4.618, -1.633], [-1.539, 7.696, -1.633], [-4.618, 6.157, -0.544], [1.539, 3.079, -0.544], [1.539, 6.157, -0.544], [-1.539, 3.079, -0.544], [-1.539, 6.157, -0.544], [-1.539, 9.236, -0.544], [0.0, 9.236, 0.544], [-3.079, 6.157, 0.544], [-3.079, 9.236, 0.544], [3.079, 6.157, 0.544], [0.0, 3.079, 0.544], [0.0, 6.157, 0.544], [-3.079, 4.618, 1.633], [-3.079, 7.696, 1.633], [-3.079, 10.775, 1.633], [0.0, 1.539, 1.633], [0.0, 4.618, 1.633], [0.0, 7.696, 1.633], [1.539, 7.696, 2.721], [-1.539, 4.618, 2.721], [-1.539, 7.696, 2.721], [-1.539, 10.775, 2.721], [-4.618, 7.696, 2.721], [1.539, 4.618, 2.721], [-1.539, 3.079, 3.81], [-1.539, 6.157, 3.81], [-1.539, 9.236, 3.81], [-4.618, 6.157, 3.81], [1.539, 3.079, 3.81], [1.539, 6.157, 3.81], [3.08, 6.154, 4.895], [0.002, 3.076, 4.893], [-0.003, 6.157, 4.893], [0.001, 9.233, 4.895], [-3.076, 6.154, 4.893], [-3.082, 9.235, 4.893], [-0.001, 4.615, 5.987], [-3.079, 7.693, 5.987], [-0.01, 7.692, 5.991], [0.015, 1.538, 5.99], [-3.088, 10.77, 5.991], [-3.063, 4.617, 5.991], [1.544, 7.693, 7.049], [-4.613, 4.614, 7.049], [1.52, 4.616, 7.08], [-1.559, 7.695, 7.081], [-1.52, 4.611, 7.091], [-4.598, 7.689, 7.09], [-1.533, 3.052, 8.157], [1.532, 6.164, 8.153], [-4.61, 6.13, 8.157], [-1.546, 9.243, 8.153], [-1.536, 6.162, 8.194], [1.544, 3.083, 8.192], [-3.089, 12.283, 9.228], [-0.011, 9.19, 9.232], [-0.006, 2.903, 9.241], [-3.085, 5.981, 9.244], [0.023, 6.381, 9.254], [-3.055, 9.446, 9.254], [0.032, 1.392, 11.113], [-3.046, 4.47, 11.119], [-0.322, 4.554, 11.243], [-3.408, 7.633, 11.249], [0.46, 7.909, 11.673], [-2.624, 10.976, 11.652], [1.488, 3.314, 12.81], [-1.589, 6.396, 12.805], [-0.148, 1.441, 14.028], [-3.23, 4.52, 14.026], [0.103, 7.901, 14.378], [-2.977, 10.981, 14.363], [-2.667, 8.246, 14.539], [0.415, 5.169, 14.546], [-1.297, 3.358, 15.733], [-4.379, 6.432, 15.731], [-3.082, 10.848, 17.072], [0.008, 7.764, 17.08], [0.291, 4.983, 17.282], [-2.785, 8.042, 17.273], [0.61, 2.199, 17.364], [-2.474, 5.274, 17.388], [-1.147, 9.711, 18.672], [1.944, 6.639, 18.715], [0.196, 4.901, 19.994], [-2.914, 8.008, 19.999], [-2.61, 5.17, 20.13], [0.489, 2.149, 20.11], [-2.308, 2.418, 20.331], [-5.356, 5.489, 20.335]]}}, {"contact_face": "(10-11)", "contact_strains_percent": [-0.8, -5.9], "area_angstrom2": 75.8, "formula": "C72Pt28Si80Sn24", "electron_barrier_eV": 0.71, "hole_barrier_eV": 1.51, "interface_energy_J_per_m2": 1.33, "k_mesh": [4, 4, 1], "largest_force_eV_per_angstrom": 0.158, "relaxation_settled": true, "thickest_mixed_layer_angstrom": 0.0, "contact_atoms": 52, "contact_atoms_over_3.6_angstrom_from_the_semiconductors": 35, "structure_from_the_learned_potential": {"lattice_angstrom": [[6.157, 6.157, 0.0], [-6.157, 6.157, 0.0], [1.238, -2.469, 35.247]], "species": ["Pt", "Pt", "Pt", "Sn", "Sn", "Sn", "Sn", "Sn", "Sn", "Pt", "Pt", "Pt", "Pt", "Pt", "Pt", "Si", "Si", "Si", "Si", "Si", "Si", "Si", "Si", "C", "C", "C", "C", "C", "C", "C", "C", "Si", "Si", "Si", "Si", "Si", "Si", "Si", "Si", "C", "C", "C", "C", "C", "C", "C", "C", "Si", "Si", "Si", "Si", "Si", "Si", "Si", "Si", "C", "C", "C", "C", "C", "C", "C", "C", "Si", "Si", "Si", "Si", "Si", "Si", "Si", "Si", "C", "C", "C", "C", "C", "C", "C", "C", "Si", "Si", "Si", "Si", "Si", "Si", "Si", "Si", "C", "C", "C", "C", "C", "C", "C", "C", "Si", "Si", "Si", "Si", "Si", "Si", "Si", "Si", "C", "C", "C", "C", "C", "C", "C", "C", "Si", "Si", "Si", "Si", "Si", "Si", "Si", "Si", "C", "C", "C", "C", "C", "C", "C", "C", "Si", "Si", "Si", "Si", "Si", "Si", "Si", "Si", "C", "C", "C", "C", "C", "C", "C", "C", "Si", "Si", "Si", "Si", "Si", "Si", "Si", "Si", "C", "C", "C", "C", "C", "C", "C", "C", "Si", "Si", "Si", "Si", "Si", "Si", "Si", "Si", "Pt", "Pt", "Pt", "Pt", "Pt", "Pt", "Sn", "Sn", "Pt", "Sn", "Sn", "Sn", "Sn", "Pt", "Pt", "Pt", "Sn", "Sn", "Sn", "Pt", "Pt", "Pt", "Sn", "Sn", "Sn", "Pt", "Pt", "Pt", "Sn", "Sn", "Sn", "Pt", "Pt", "Pt", "Sn", "Sn", "Sn"], "cartesian_positions_angstrom": [[2.372, 3.192, -14.8], [-1.869, 3.212, -14.751], [0.984, 9.284, -14.665], [2.008, 5.941, -13.87], [-1.638, 5.954, -13.792], [-5.588, 5.617, -13.558], [-1.41, 9.282, -13.664], [0.347, 2.534, -13.212], [2.605, 8.713, -12.608], [4.536, 6.979, -12.702], [0.047, 7.605, -12.215], [0.182, 4.827, -12.079], [-3.273, 7.829, -12.091], [-3.436, 5.036, -12.027], [3.262, 4.516, -12.002], [-1.575, 4.643, -10.472], [-1.581, 7.705, -10.426], [-1.124, 1.468, -10.409], [1.37, 7.711, -10.31], [-1.284, 10.775, -10.323], [1.634, 4.606, -10.309], [1.214, 10.808, -10.285], [1.35, 1.547, -10.298], [-1.542, 3.071, -9.376], [-1.55, 6.162, -9.307], [1.504, 9.232, -9.25], [1.562, 6.178, -9.26], [-1.525, 9.206, -9.258], [4.659, 6.169, -9.247], [1.54, 3.094, -9.215], [-4.647, 6.168, -9.195], [-3.067, 3.072, -8.229], [-0.023, 3.099, -8.187], [-3.079, 6.156, -8.184], [-0.017, 6.162, -8.185], [3.112, 6.179, -8.187], [-3.066, 9.234, -8.166], [-0.018, 9.216, -8.135], [-0.005, 0.013, -8.109], [-3.067, 4.605, -7.108], [3.087, 7.711, -7.098], [-0.013, 4.63, -7.095], [3.086, 4.632, -7.093], [-3.074, 7.693, -7.08], [-0.004, 7.681, -7.069], [-0.013, 1.57, -7.066], [-0.006, 10.766, -7.057], [1.539, 4.623, -6.002], [1.546, 7.695, -5.996], [-1.543, 4.619, -5.994], [-4.608, 4.61, -5.995], [1.539, 1.548, -5.99], [-1.544, 1.552, -5.983], [-1.544, 7.69, -5.981], [4.612, 4.619, -5.98], [-1.542, 3.086, -4.896], [-1.542, 6.153, -4.898], [-4.616, 6.156, -4.907], [1.54, 3.087, -4.903], [1.541, 6.158, -4.905], [1.542, 9.232, -4.902], [-1.541, 9.234, -4.896], [4.615, 6.163, -4.898], [0.0, 0.0, -3.81], [0.0, 3.079, -3.81], [-3.079, 3.079, -3.81], [-3.079, 6.157, -3.81], [3.079, 3.079, -3.81], [3.079, 6.157, -3.81], [0.0, 6.157, -3.81], [0.0, 9.236, -3.81], [0.0, 1.539, -2.721], [0.0, 4.618, -2.721], [-3.079, 4.618, -2.721], [-3.079, 7.696, -2.721], [3.079, 4.618, -2.721], [3.079, 7.696, -2.721], [0.0, 7.696, -2.721], [0.0, 10.775, -2.721], [1.539, 10.775, -1.633], [1.539, 1.539, -1.633], [4.618, 7.696, -1.633], [-1.539, 4.618, -1.633], [-1.539, 7.696, -1.633], [4.618, 4.618, -1.633], [1.539, 4.618, -1.633], [1.539, 7.696, -1.633], [-4.618, 6.157, -0.544], [1.539, 3.079, -0.544], [-1.539, 3.079, -0.544], [-1.539, 6.157, -0.544], [-1.539, 9.236, -0.544], [4.618, 6.157, -0.544], [1.539, 6.157, -0.544], [1.539, 9.236, -0.544], [-3.079, 3.079, 0.544], [-3.079, 6.157, 0.544], [0.0, 0.0, 0.544], [0.0, 3.079, 0.544], [0.0, 6.157, 0.544], [0.0, 9.236, 0.544], [3.079, 3.079, 0.544], [3.079, 6.157, 0.544], [-3.079, 4.618, 1.633], [-3.079, 7.696, 1.633], [0.0, 1.539, 1.633], [0.0, 4.618, 1.633], [0.0, 7.696, 1.633], [0.0, 10.775, 1.633], [3.079, 4.618, 1.633], [3.079, 7.696, 1.633], [4.618, 7.696, 2.721], [-1.539, 4.618, 2.721], [-4.618, 4.618, 2.721], [1.539, 1.539, 2.721], [1.539, 4.618, 2.721], [1.539, 7.696, 2.721], [-1.539, 7.696, 2.721], [4.618, 4.618, 2.721], [-1.539, 3.079, 3.81], [-1.539, 6.157, 3.81], [-4.618, 6.157, 3.81], [1.539, 3.079, 3.81], [1.539, 6.157, 3.81], [1.539, 9.236, 3.81], [-1.539, 9.236, 3.81], [4.618, 6.157, 3.81], [0.003, 0.004, 4.902], [-0.002, 3.07, 4.896], [-3.084, 3.075, 4.902], [-3.081, 6.161, 4.903], [3.081, 3.069, 4.896], [3.077, 6.16, 4.903], [0.002, 6.159, 4.904], [0.006, 9.232, 4.903], [3.087, 4.606, 5.972], [-0.011, 4.606, 5.973], [-3.094, 4.62, 5.982], [0.017, 10.777, 5.982], [3.072, 7.7, 6.007], [-3.078, 7.696, 6.009], [0.008, 7.699, 6.007], [-0.001, 1.54, 6.008], [1.538, 4.592, 7.04], [-1.558, 4.608, 7.053], [-1.52, 10.765, 7.047], [-4.616, 4.627, 7.094], [4.608, 7.7, 7.101], [-1.528, 7.694, 7.1], [1.539, 1.547, 7.109], [1.541, 7.697, 7.123], [1.539, 6.101, 8.131], [-1.54, 6.13, 8.15], [4.623, 6.13, 8.14], [-1.518, 9.256, 8.165], [-1.563, 3.101, 8.173], [1.534, 3.087, 8.19], [-4.614, 6.17, 8.209], [1.54, 9.272, 8.215], [0.01, 5.864, 9.232], [3.078, 5.871, 9.218], [-3.046, 6.159, 9.273], [6.13, 6.163, 9.263], [-0.026, 3.271, 9.277], [3.099, 3.257, 9.255], [-3.062, 3.122, 9.334], [-0.016, 9.277, 9.32], [0.195, 7.544, 10.844], [2.87, 7.534, 10.838], [-2.698, 7.73, 10.98], [-0.397, 1.559, 10.98], [-3.003, 4.769, 11.148], [-0.065, 10.916, 11.122], [3.569, 4.025, 12.031], [-0.47, 3.914, 12.198], [1.53, 5.69, 12.516], [1.536, 9.305, 12.588], [-4.623, 6.825, 12.59], [4.164, 6.861, 13.038], [-1.122, 6.754, 12.991], [-2.4, 3.318, 13.955], [-0.765, 9.434, 13.818], [1.647, 3.276, 13.905], [-0.457, 11.547, 15.367], [-2.533, 5.458, 15.489], [1.618, 5.577, 15.311], [-4.603, 7.129, 15.317], [-0.479, 7.308, 15.535], [3.724, 7.3, 15.645], [-0.347, 2.827, 15.852], [-2.623, 8.898, 15.884], [1.611, 8.908, 15.97], [3.678, 5.09, 17.151], [-4.637, 5.09, 17.219], [-0.42, 5.149, 17.17], [-4.633, 7.31, 18.654], [-0.496, 7.531, 18.366], [3.738, 7.472, 18.435], [-2.62, 9.094, 18.758], [1.611, 9.084, 18.973], [-0.382, 3.005, 18.828], [1.622, 4.84, 18.905], [-0.493, 10.804, 19.1], [-2.51, 4.711, 18.954]]}, "structure_relaxed_in_r2scan": {"lattice_angstrom": [[6.157, 6.157, 0.0], [-6.157, 6.157, 0.0], [1.369, -2.4, 35.193]], "species": ["Pt", "Pt", "Pt", "Sn", "Sn", "Sn", "Sn", "Sn", "Sn", "Pt", "Pt", "Pt", "Pt", "Pt", "Pt", "Si", "Si", "Si", "Si", "Si", "Si", "Si", "Si", "C", "C", "C", "C", "C", "C", "C", "C", "Si", "Si", "Si", "Si", "Si", "Si", "Si", "Si", "C", "C", "C", "C", "C", "C", "C", "C", "Si", "Si", "Si", "Si", "Si", "Si", "Si", "Si", "C", "C", "C", "C", "C", "C", "C", "C", "Si", "Si", "Si", "Si", "Si", "Si", "Si", "Si", "C", "C", "C", "C", "C", "C", "C", "C", "Si", "Si", "Si", "Si", "Si", "Si", "Si", "Si", "C", "C", "C", "C", "C", "C", "C", "C", "Si", "Si", "Si", "Si", "Si", "Si", "Si", "Si", "C", "C", "C", "C", "C", "C", "C", "C", "Si", "Si", "Si", "Si", "Si", "Si", "Si", "Si", "C", "C", "C", "C", "C", "C", "C", "C", "Si", "Si", "Si", "Si", "Si", "Si", "Si", "Si", "C", "C", "C", "C", "C", "C", "C", "C", "Si", "Si", "Si", "Si", "Si", "Si", "Si", "Si", "C", "C", "C", "C", "C", "C", "C", "C", "Si", "Si", "Si", "Si", "Si", "Si", "Si", "Si", "Pt", "Pt", "Pt", "Pt", "Pt", "Pt", "Sn", "Sn", "Pt", "Sn", "Sn", "Sn", "Sn", "Pt", "Pt", "Pt", "Sn", "Sn", "Sn", "Pt", "Pt", "Pt", "Sn", "Sn", "Sn", "Pt", "Pt", "Pt", "Sn", "Sn", "Sn", "Pt", "Pt", "Pt", "Sn", "Sn", "Sn"], "cartesian_positions_angstrom": [[2.367, 3.133, -14.771], [-1.925, 3.172, -14.707], [1.02, 9.284, -14.587], [1.975, 5.871, -13.853], [-1.682, 5.926, -13.846], [-5.571, 5.623, -13.558], [-1.406, 9.306, -13.67], [0.346, 2.551, -13.166], [2.606, 8.672, -12.526], [4.549, 6.981, -12.728], [-0.014, 7.626, -12.184], [0.094, 4.862, -12.052], [-3.256, 7.848, -12.096], [-3.414, 5.023, -12.003], [3.294, 4.509, -11.989], [-1.602, 4.629, -10.425], [-1.594, 7.693, -10.394], [-1.143, 1.46, -10.403], [1.389, 7.708, -10.305], [-1.273, 10.774, -10.294], [1.627, 4.6, -10.329], [1.22, 10.808, -10.267], [1.371, 1.538, -10.286], [-1.548, 3.059, -9.359], [-1.56, 6.149, -9.28], [1.492, 9.228, -9.238], [1.566, 6.165, -9.265], [-1.529, 9.199, -9.243], [4.663, 6.166, -9.228], [1.544, 3.095, -9.224], [-4.645, 6.167, -9.173], [-3.08, 3.059, -8.22], [-0.017, 3.095, -8.187], [-3.084, 6.152, -8.163], [-0.014, 6.156, -8.18], [3.111, 6.173, -8.179], [-3.069, 9.233, -8.165], [-0.023, 9.205, -8.125], [-0.004, 0.015, -8.092], [-3.067, 4.595, -7.1], [3.085, 7.704, -7.088], [-0.018, 4.621, -7.091], [3.084, 4.625, -7.085], [-3.075, 7.695, -7.069], [0.002, 7.675, -7.058], [-0.017, 1.572, -7.055], [0.0, 10.759, -7.051], [1.536, 4.621, -6.002], [1.549, 7.69, -5.987], [-1.546, 4.621, -5.987], [-4.605, 4.613, -5.989], [1.538, 1.551, -5.989], [-1.549, 1.547, -5.976], [-1.543, 7.694, -5.979], [4.614, 4.62, -5.983], [-1.541, 3.084, -4.895], [-1.543, 6.159, -4.894], [-4.616, 6.162, -4.903], [1.541, 3.086, -4.901], [1.542, 6.152, -4.901], [1.542, 9.234, -4.9], [-1.541, 9.239, -4.896], [4.616, 6.157, -4.894], [0.0, 0.0, -3.81], [0.0, 3.079, -3.81], [-3.079, 3.079, -3.81], [-3.079, 6.157, -3.81], [3.079, 3.079, -3.81], [3.079, 6.157, -3.81], [0.0, 6.157, -3.81], [0.0, 9.236, -3.81], [0.0, 1.539, -2.721], [0.0, 4.618, -2.721], [-3.079, 4.618, -2.721], [-3.079, 7.696, -2.721], [3.079, 4.618, -2.721], [3.079, 7.696, -2.721], [0.0, 7.696, -2.721], [0.0, 10.775, -2.721], [1.539, 10.775, -1.633], [1.539, 1.539, -1.633], [4.618, 7.696, -1.633], [-1.539, 4.618, -1.633], [-1.539, 7.696, -1.633], [4.618, 4.618, -1.633], [1.539, 4.618, -1.633], [1.539, 7.696, -1.633], [-4.618, 6.157, -0.544], [1.539, 3.079, -0.544], [-1.539, 3.079, -0.544], [-1.539, 6.157, -0.544], [-1.539, 9.236, -0.544], [4.618, 6.157, -0.544], [1.539, 6.157, -0.544], [1.539, 9.236, -0.544], [-3.079, 3.079, 0.544], [-3.079, 6.157, 0.544], [0.0, 0.0, 0.544], [0.0, 3.079, 0.544], [0.0, 6.157, 0.544], [0.0, 9.236, 0.544], [3.079, 3.079, 0.544], [3.079, 6.157, 0.544], [-3.079, 4.618, 1.633], [-3.079, 7.696, 1.633], [0.0, 1.539, 1.633], [0.0, 4.618, 1.633], [0.0, 7.696, 1.633], [0.0, 10.775, 1.633], [3.079, 4.618, 1.633], [3.079, 7.696, 1.633], [4.618, 7.696, 2.721], [-1.539, 4.618, 2.721], [-4.618, 4.618, 2.721], [1.539, 1.539, 2.721], [1.539, 4.618, 2.721], [1.539, 7.696, 2.721], [-1.539, 7.696, 2.721], [4.618, 4.618, 2.721], [-1.539, 3.079, 3.81], [-1.539, 6.157, 3.81], [-4.618, 6.157, 3.81], [1.539, 3.079, 3.81], [1.539, 6.157, 3.81], [1.539, 9.236, 3.81], [-1.539, 9.236, 3.81], [4.618, 6.157, 3.81], [0.003, 0.009, 4.9], [-0.002, 3.068, 4.896], [-3.083, 3.075, 4.902], [-3.082, 6.166, 4.9], [3.081, 3.068, 4.897], [3.079, 6.159, 4.9], [0.0, 6.155, 4.899], [0.004, 9.234, 4.903], [3.088, 4.608, 5.968], [-0.012, 4.605, 5.969], [-3.09, 4.623, 5.976], [0.011, 10.783, 5.978], [3.073, 7.697, 6.003], [-3.079, 7.697, 6.01], [0.004, 7.695, 5.999], [0.0, 1.54, 6.012], [1.539, 4.599, 7.03], [-1.559, 4.615, 7.049], [-1.523, 10.77, 7.05], [-4.618, 4.63, 7.085], [4.61, 7.7, 7.104], [-1.531, 7.698, 7.101], [1.539, 1.55, 7.113], [1.537, 7.7, 7.109], [1.538, 6.106, 8.112], [-1.55, 6.131, 8.149], [4.628, 6.129, 8.152], [-1.526, 9.261, 8.166], [-1.555, 3.106, 8.164], [1.533, 3.101, 8.182], [-4.618, 6.167, 8.215], [1.539, 9.269, 8.193], [0.007, 5.906, 9.213], [3.069, 5.942, 9.205], [-3.052, 6.16, 9.279], [6.133, 6.169, 9.285], [-0.018, 3.283, 9.264], [3.088, 3.23, 9.249], [-3.062, 3.131, 9.294], [-0.017, 9.284, 9.294], [0.214, 7.562, 10.834], [2.878, 7.58, 10.839], [-2.711, 7.738, 11.004], [-0.361, 1.618, 10.999], [-3.062, 4.693, 11.135], [-0.028, 10.85, 11.122], [3.588, 4.074, 11.995], [-0.539, 3.986, 12.22], [1.535, 5.779, 12.583], [1.524, 9.238, 12.658], [-4.626, 6.806, 12.594], [4.175, 6.958, 13.048], [-1.097, 6.891, 13.01], [-2.433, 3.36, 14.071], [-0.786, 9.499, 13.889], [1.637, 3.249, 13.823], [-0.447, 11.588, 15.408], [-2.474, 5.545, 15.494], [1.634, 5.55, 15.317], [-4.595, 7.146, 15.315], [-0.45, 7.347, 15.572], [3.751, 7.298, 15.658], [-0.323, 2.857, 15.845], [-2.641, 8.918, 15.884], [1.646, 8.884, 16.037], [3.682, 5.107, 17.178], [-4.562, 5.107, 17.175], [-0.388, 5.183, 17.215], [-4.583, 7.273, 18.67], [-0.501, 7.569, 18.376], [3.806, 7.502, 18.41], [-2.655, 9.092, 18.702], [1.632, 9.085, 18.934], [-0.298, 2.977, 18.732], [1.645, 4.876, 19.001], [-0.456, 10.794, 19.107], [-2.479, 4.678, 18.965]]}}], "notes_on_the_results": {"notes": ["at electron barriers under 0.02 eV the Fermi level is inside r²SCAN's own conduction band, whose electrons may hold the barrier up", "the search could add or remove atoms at the chemical potentials given, as if from a reservoir, and the interface energy includes what that gained; had the two crystals been their only source, with pure elements left over, the same cells would give 1.90 J/m², or less if those elements reacted in turn"]}, "run_times": ["structure search with the learned potential PET-MAD, 3 runs (156 to 204 atoms): 696 to 979 s each on 16 vCPUs (AMD EPYC).", "r²SCAN relaxation in our DFT code, 3 runs (156 to 204 atoms): 162 to 399 s each on 16 vCPUs (Intel Xeon).", "r²SCAN single point in our DFT code (189 atoms): 861 s on 16 vCPUs (AMD EPYC).", "r²SCAN single point in our DFT code, 2 runs (156 to 204 atoms): 144 to 253 s each on 16 vCPUs (AMD EPYC)."]}